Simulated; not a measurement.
{"formula": "MnS2", "space_group": "Pnnm", "property": "magnetic moments under pressure", "method": {"name": "r²SCAN, from cells of slightly less and more volume with the shape and atoms relaxed, at 0 K", "program": "dft", "known_error": "In our tests of r²SCAN on three strongly magnetic metals, the net moment's fall with pressure was within 12% of the measured one in two of them, but three times too small in YFe₂, and in 29 crystals whose d ln m/d ln V was 1 or more, another meta-GGA found no magnetic order in half, and typically differed by a factor of two in the rest."}, "notes": ["r²SCAN can give V, Cr or Mn moments that are too large, or that the real metal lacks, and may then make it far too soft. In one test, on ten metals in which a third or more of the atoms were of those elements and had at least 1 μB, three bulk moduli were 24 to 43% below the measured ones, and the rest within 18%.", "The remaining notes are on the crystal's structure and ground state.", "Without a U, r²SCAN can turn an insulating sulfide or selenide with moments into a metal, as r²SCAN did GaV₄S₈ in our tests, though most such metals had no gap in HSE06 either.", "r²SCAN can give a metal moments that are too large, or that the real one lacks, and can choose the wrong order.", "r²SCAN's large moments on Mn made several metals' volumes over 5% too large in our tests."], "structure": {"cell": {"a": 5.058, "b": 5.938, "c": 3.481}, "sites": [["Mn", "2a", 0, 0, 0], ["S", "4g", 0.2229, 0.3685, 0]], "relaxed_in": "r²SCAN", "starting_structure": "a calculated one from the Materials Project"}, "values": {"log_moment_slope_with_log_volume": 0.84, "hydrostatic_bulk_modulus_GPa": 75.2}, "measured": ["Measured on MnS2 (pyrite, Pa-3): bulk modulus 65.9 GPa (powder, 300 K, synchrotron XRD in diamond anvil cell).", "Measured on MnS2 (hauerite, Pa-3): bulk modulus 76 GPa (powder, isothermal, static compression)."], "ground_state": {"method": "r²SCAN", "program": "dft", "energy_above_hull_meV_per_atom": 160, "magnetic_order": "ferromagnetic"}, "notes_on_the_results": {"notes": ["With 2% less and more volume (steps of 0.02 in ln V), and the shape and atoms relaxed, in the same magnetic order, the pressure changes by +1.57 and −1.44 GPa, which is a bulk modulus of 75.2 GPa. Each 1% of volume changes a by 0.34%, b by 0.34% and c by 0.31%.", "The integral of the spin density's size, which is 1.51 μB per atom, changes by −1.70% when squeezed and by +1.65% when stretched, so d ln m/d ln V is 0.84. The net moment doesn't change.", "The remaining notes are on the crystal's structure and ground state.", "The crystal lies 160 meV per atom above another structure of this formula, one built by analogy with a form of VS₂, in space group P-3m1."]}, "run_times": {"this_property": ["r²SCAN relaxation in a fixed cell, 6 runs (6 atoms, 840 k-points, spin-polarised): from 13 s (1 step) to 20 s (4 steps) on 16 vCPUs (AMD EPYC), summing to 93 s."]}}